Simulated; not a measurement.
{"step": "TiBr4* + AlCl3* → AlBrCl3* + TiBr3*", "face": "Al₃Ti(110)", "about": "Part of a network of reactions for the thermal atomic layer deposition of Al3Ti on itself. The slab was cut from the crystal at rev-vdW-DF2's lattice (a = 3.833, c = 8.610 Å), and is 8.1 Å thick, with its lowest 57% of atoms held and Al outermost. In rev-vdW-DF2 it had the lowest surface energy of 23 endings of 9 low-index faces that aren't polar, each in its smallest cell, at chemical potentials midway between those of the film's equilibria with its two neighbouring solids. In rev-vdW-DF2's tests of this slab with Cl, CO and an adatom, a finer k-mesh than the energies' moved an energy of adsorption by up to 0.03 eV (1.9%), a wider cell (where the site was the same) by 0.007 eV (0.5%), and more held layers by 0.07 eV (4.5%), where the percentages are of those energies' mean size.", "method": "Plane-wave PAW DFT in our DFT code. rev-vdW-DF2 made the structures and vibrations, from starts that learned potentials proposed, and r²SCAN+rVV10, optB88-vdW and RPBE are single points on those structures. optB88-vdW is close kin to rev-vdW-DF2, so their agreement shows little, and RPBE has no dispersion, so it binds large fragments too weakly. A star marks what is adsorbed. Each fragment is alone in its cell on a clean face, where a film that grows is crowded and rough. Energies are electronic, with no zero-point energy unless they say so. The slab is Al66Ti18, with its lowest 48 atoms held, in a cell of 1.40 nm² by 25 Å, with a dipole correction. Its k-mesh is 2×2 shifted for structures and 3×3 shifted for energies, which are extrapolated from a Gaussian smearing of 0.2 eV. Each energy had a search for lower electronic states. rev-vdW-DF2's also tested for a magnet, and the other methods have spin only where it found one. Wavenumbers are with the slab held still, so by the reduced mass the stretch of a bond to one of its atoms is too low, by up to about half where that atom is much the lighter. Reactants and products are each at their lowest found, and apart, from runs that aren't among those timed here. For a metal complex that any cycle doses, a whole silane, H2, O2, O3 and N2O, that is only among the forms in which it lands from the gas. Atoms count as bonded within 1.22 times the sum of their covalent radii plus 0.1 Å, and hollows of different stacking aren't told apart.", "search": "The learned potential PET-MAD began 18 scans and 40 guesses with the bonds half made, and refined the lowest, which it also tried at 24 other places. Another learned potential climbed from 32 copies of the lowest tops. DFT tried 4 of the lowest paths, and a lower one may exist. Moves between sites and conformers are taken to be faster than the step. One calculator jumped between all these structures, which is the likely cause of any warning on its trajectory's energy.", "known_errors": ["Against 15 barriers of small molecules on Ru, Rh, Ir and NiAl, derived from measurements (three are those of functionals that match molecular beams, one of them RPBE), the mean absolute error was 0.41 eV (46% of the mean size) in rev-vdW-DF2, 0.50 (55%) in r²SCAN+rVV10, 0.35 (39%) in optB88-vdW and 0.16 (18%) in RPBE. On average rev-vdW-DF2 put the 7 from the gas 0.56 eV (77%) too low, the 5 splittings on the surface 0.29 eV (31%) too low and the 3 recombinations 0.28 eV (22%) too high. In rev-vdW-DF2, 29 differences between them of over 0.2 eV (0.87 on average) were 58% off, and 86% had the right sign. So rev-vdW-DF2 missed our pass mark (0.2 eV and 25%, with differences under 50% off and 85% right in sign). RPBE met it. Trends between faces are barely tested. No measured case had a halogen, a precursor or a large ligand, or was on Mo or a silicide.", "In all 26 whole reactions that were checked against tabulated enthalpies (of metal halides, carbonyls and RuO₄), all four methods put the way from the gaseous precursor to the film too far uphill, by a mean 1.6 to 1.9 eV a molecule (47% to 57% of the mean size). Their spread doesn't show this error, and how it's shared among the steps is unknown.", "A random 162 steps were searched again on PET-MAD alone, about three times as hard and from another seed. In rev-vdW-DF2 its top was over 0.1 eV lower (about 14% of a typical barrier) in 24, and that much higher in 11. Only 10 of the lower ones were converged saddles that lead to the products, and those were at most 0.5 eV lower.", "As a test of the program alone, VASP made r²SCAN+rVV10 single points on the same structures for 1099 steps of smaller fragments without spin. Its barriers differed from our DFT code's by a mean 0.004 eV (0.6% of their mean size), and by at most 0.03."], "outcome": "The top is a saddle that was converged on DFT's forces, with a negative curvature along its mode. DFT relaxations from its two sides gave the structures before and after it. Those could stop at 0.05 eV/Å, so either may be a shelf and no true minimum.", "top_above_the_reactants_eV": {"rev-vdW-DF2": 0.98, "r²SCAN+rVV10": 1.08, "optB88-vdW": 1.0, "RPBE": 1.11, "range": "0.13 eV, 12% of their mean size (0.10 eV without RPBE)"}, "reaction_energy_eV": {"rev-vdW-DF2": 0.95, "r²SCAN+rVV10": 0.96, "optB88-vdW": 0.82, "RPBE": 0.62, "range": "0.34 eV, 41% of their mean size (0.14 eV without RPBE)", "signs": "agree"}, "rates": {"about": "By transition-state theory, at kT/h over the highest in free energy of the top and the two sides, with no tunnelling, diffusion or count of equivalent paths. Where two fragments meet, a constant is per site, and is to be multiplied by both coverages. The adsorbate's atoms vibrate harmonically on a rigid slab, with imaginary modes and those under 50 cm⁻¹ raised to that, which understates the entropy of what is loosely bound.", "°C": [200, 300, 400], "forward": {"rev-vdW-DF2_zero_point_change_to_the_top_eV": -0.02, "rev-vdW-DF2_prefactor_over_the_top_at_300_°C_per_s": "7.3e+12", "log10_rate_constant_per_s": {"rev-vdW-DF2": [2.6, 4.4, 5.7], "r²SCAN+rVV10": [1.6, 3.5, 5.0], "optB88-vdW": [2.4, 4.3, 5.6], "RPBE": [1.2, 3.3, 4.7], "range": [1.4, 1.1, 1.0], "range_without_RPBE": [1.0, 0.9, 0.7]}}, "backward": {"rev-vdW-DF2_zero_point_change_to_the_top_eV": -0.02, "rev-vdW-DF2_prefactor_over_the_top_at_300_°C_per_s": "8.1e+11", "log10_rate_constant_per_s": {"rev-vdW-DF2": [11.9, 11.9, 11.9], "r²SCAN+rVV10": [10.8, 11.1, 11.2], "optB88-vdW": [10.3, 10.6, 10.8], "RPBE": [7.0, 7.9, 8.5], "range": [4.9, 4.0, 3.4], "range_without_RPBE": [1.6, 1.3, 1.1]}}}, "in_rev-vdW-DF2": {"apart": {"TiBr4*": "Ti to 4 Al and 1 Ti; Br to 1 Al (×4)", "AlCl3*": "Al to 4 Al and 1 Ti; Cl to 1 Al (×2)", "AlBrCl3*": "Br to 1 Al; Cl to 1 Al", "TiBr3*": "Ti to 4 Al and 1 Ti; Br to 1 Al (×3)"}, "along_the_path": {"before": {"eV_against_the_top_on_the_structures_mesh": -0.34, "parting_Ti1–Br2_Å": 2.63, "forming_Br2–Al6_Å": 4.56, "bonded": "Ti to 5 Al; Br to 1 Al (×4); Al to 4 Al and 1 Ti; Cl to 1 Al (×3)"}, "top": {"eV_against_the_top_on_the_structures_mesh": 0.0, "parting_Ti1–Br2_Å": 4.48, "forming_Br2–Al6_Å": 2.92, "bonded": "Ti to 5 Al; Br to 1 Al (×4); Al to 4 Al and 1 Ti; Cl to 1 Al (×3)"}, "after": {"eV_against_the_top_on_the_structures_mesh": 0.0, "parting_Ti1–Br2_Å": 4.69, "forming_Br2–Al6_Å": 2.67, "bonded": "Ti to 5 Al; Br to 1 Al (×4); Al to 4 Al and 1 Ti; Cl to 1 Al (×3)"}}, "at_the_top": {"bonds_to_the_slab_Å": {"Ti1–Al(s)": [2.72, 2.84, 2.9, 2.99, 3.11], "Br2–Al(s)": [2.45], "Br3–Al(s)": [2.67], "Br4–Al(s)": [2.71], "Br5–Al(s)": [2.8], "Al6–Ti(s)": [2.73], "Al6–Al(s)": [2.88, 2.89, 2.92, 2.95], "Cl7–Al(s)": [2.4], "Cl8–Al(s)": [2.34], "Cl9–Al(s)": [2.39]}, "own_bonds_Å": {"Ti1–Br3": 2.51, "Ti1–Br4": 2.49, "Ti1–Br5": 2.46, "Br2–Al6": 2.92, "Al6–Cl7": 2.35, "Al6–Cl8": 2.45, "Al6–Cl9": 2.38}, "bader_charge_e": -2.66, "bader_charges_e": {"Ti1": 1.26, "Br2": -0.75, "Br3": -0.64, "Br4": -0.62, "Br5": -0.6, "Al6": 1.24, "Cl7": -0.85, "Cl8": -0.85, "Cl9": -0.85}, "work_function_eV": {"clean": 4.3, "with_it": 4.89}, "d_band_centre_of_the_bonded_atoms_when_clean_eV": 1.23, "largest_move_of_a_slab_atom_Å": 0.13, "wavenumbers_cm-1": "31i 27 36 41 47 56 59 64 67 68 81 85 126 127 133 149 153 162 170 180 195 231 244 251 267 297 331", "structure_Å": "Ti1 0.00 0.00 1.49; Br2 3.55 2.57 2.44; Br3 -1.75 -1.42 2.58; Br4 -0.50 2.16 2.62; Br5 1.94 -1.04 2.57; Al6 5.53 4.48 1.47; Cl7 6.87 2.80 2.44; Cl8 7.15 6.10 2.35; Cl9 3.96 6.00 2.41; Al(s) 0.07 0.10 -1.23; Al(s) 1.42 -2.06 0.02; Al(s) -1.24 2.30 0.03; Al(s) -1.29 -2.08 0.03; Al(s) 1.41 2.29 -0.08; Al(s) 4.11 2.30 0.07; Ti(s) 5.49 4.43 -1.26; Al(s) 6.90 6.59 0.07; Al(s) 4.09 6.57 0.09; Al(s) 6.89 2.29 0.10"}}, "doubts": ["Some of these results are doubtful; see the notes after them."], "notes_on_the_results": {"doubts": ["TiBr4* has a moment in r²SCAN+rVV10 that differs from rev-vdW-DF2's by over 2 μB, so that energy may include the slab's own magnetism.", "TiBr4* had the program's warning on its electronic state: unconfirmed state.", "TiBr3* has a moment in r²SCAN+rVV10 that differs from rev-vdW-DF2's by over 2 μB, so that energy may include the slab's own magnetism.", "TiBr3* had the program's warning on its electronic state: unconfirmed state."]}, "run_times": ["a search for a fragment's poses with the learned potential PET-MAD (89 atoms): 945 s on 16 vCPUs (Intel Xeon).", "a search for a step's saddles with the learned potential PET-MAD (93 atoms): 1,267 s on 16 vCPUs (AMD EPYC).", "rev-vdW-DF2 search for a saddle and its ends in our DFT code, with the learned potential PET-MAD choosing the steps, 2 runs (93 atoms): 1,003 to 2,251 s each on 16 vCPUs (AMD EPYC, Intel Xeon).", "rev-vdW-DF2 relaxation of a slab in our DFT code (84 atoms): 22 s on 16 vCPUs (AMD EPYC).", "rev-vdW-DF2 single point on a slab in our DFT code, with a search for lower electronic states, 3 runs (84 to 93 atoms): 16 to 273 s each on 16 vCPUs (AMD EPYC, Intel Xeon).", "r²SCAN+rVV10 single point on a slab in our DFT code, with a search for lower electronic states, 2 runs (84 to 93 atoms): 87 to 111 s each on 16 vCPUs (AMD EPYC).", "optB88-vdW single point on a slab in our DFT code, with a search for lower electronic states, 2 runs (84 to 93 atoms): 23 to 39 s each on 16 vCPUs (AMD EPYC).", "RPBE single point on a slab in our DFT code, with a search for lower electronic states, 2 runs (84 to 93 atoms): 21 to 71 s each on 16 vCPUs (AMD EPYC, Intel Xeon).", "searches for saddles and their ends with a learned potential, and not DFT (93 atoms): 10 s on one shared H100.", "rev-vdW-DF2 force constants of an adsorbate by finite differences in our DFT code, 2 runs (93 atoms): 869 to 1,415 s each on 16 vCPUs (Intel Xeon)."]}